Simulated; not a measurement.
{"material": "amorphous SiO₂/largely crystalline HfO₂ with an oxide layer of Y, at 10.9×10¹⁴ cations/cm²", "family": "thinner and thicker dipole layers between amorphous silica and largely crystalline hafnia", "design": {"dopant": "Y", "codopant": null, "share": 50, "cations": 12}, "added_cations_1e14_per_cm2": {"Y": 10.88}, "method": "Learned potentials made this structure. NEP89 quenched the two films, and PET-MAD relaxed them, and then, with every mass set to 25 u, melted the middle of the stack at 5000 K, held it at 3200 K for 4.5 ps, cooled it to 1400 K in 9 ps and then to 100 K, and relaxed it. r²SCAN at 500 eV (PAW, Γ point, dipole correction) then relaxed it for up to 12 steps, towards 0.12 eV/Å. Atoms tagged 0 stayed where the potentials put them, and those tagged 2 moved as one body. The undoped stacks' and crystalline oxides' values were calculated beforehand in the DFT code, with the same PAW files. A threshold shift is the vacuum step of a blank, which is the same stack with a layer of HfO₂, less this stack's. The blank's layer has as many cations as this one. What HSE06 adds to the blank is taken from a blank with eight. No cell was tested for whether bonds still join the silica to the hafnia.", "check_against_measurements": "At this dose the method failed its check. With La, Al and Y, mean shifts from the blank were 0.37 V off, where predicting no shift gives 0.29, though the three came out in the measured order. From the stack with no layer, which wasn't the check's zero, they were 0.20 V off. The measured values were interpolated or scaled from other doses, and the other elements and quantities are unchecked at this one. Measured with Y alone, in other stacks: −0.14 V for 0.1 nm of its oxide, and −0.22 V for 0.7 nm (Zheng et al., IEEE Transactions on Electron Devices, 2022).", "limits": "There is no silicon channel, gate metal or fixed charge, and the layer was put at the interface by hand. The potentials have no explicit long-range electrostatics. PET-MAD's energies favour large dipoles more than r²SCAN's do, so it probably exaggerates differences between layers. The slab's free faces can set its gap. The melt's height is fixed by an assumed volume for each oxide, which the added thickness mostly repeats.", "note": "This is one small glass. Its step scatters from glass to glass by 0.6 to 1.2 V, depending on the layer, so only the mean of many is a prediction. A state's shares are as the DFT code divides it among the atoms, and another division would give other shares.", "zero_of_the_shifts": "The blank only adds HfO₂ to HfO₂, which should shift nothing, yet its vacuum step lies 0.41 ± 0.05 V from that of the stack with no layer, for an unknown cause. So the zero of these shifts is unsure by about that much, and those from the blank were mostly more negative than the measured ones.", "threshold_shift_of_all_cells_V": {"mean": -0.667, "standard_error": 0.079, "cells": 128, "mean_from_the_stack_with_no_layer": -0.257}, "r2SCAN": {"vacuum_step_hafnia_less_silica_eV": -1.618, "slab_gap_eV": 3.54, "highest_filled_state_shares": {"O": 0.95, "Si": 0.0, "Hf": 0.02, "Y": 0.03}, "lowest_empty_state_shares": {"O": 0.4, "Si": 0.0, "Hf": 0.6, "Y": 0.0}, "threshold_shift_V": -0.427, "largest_force_left_eV_per_angstrom": 0.088, "dopants": {"Y": {"effective_coordination_number": 5.51, "oxygen_bond_angstrom": 2.269, "share_of_its_oxygens_on_Si": 0.21, "share_of_its_oxygens_on_Hf": 0.66}}, "Si_O_Si_bridges": 45, "oxygens_on_one_Si": 6, "O_O_bonds": 0}, "structure_from_the_learned_potentials": {"cell_angstrom": [10.5, 10.5, 31.0], "elements": "O O O O Si O O Si O O O Si O O Si O O Si O O O O O O O O O O Si O Si O Si O O Si O Si O O O O Si O Si O O Si O O Si Si Si O O Si O O O O O Si Si O Si Si O Si Si Si O O O O O O O O O O Hf Hf Hf Hf Hf O Hf O O Hf Hf O O O O O O O O Hf O O O Hf Hf O Hf O O Hf Hf O Hf O O Hf O O O O O O Hf O O Hf Hf Hf O O Hf Hf Hf O Hf O O O O O O O O O O Y O O O O Y O Y O Y Y O Y Y O O Y O Y O O O Y O O O Y O Y", "tags": "010000101011000010001100101101100111011101101010101010001111111000110110212121212221211122121222221122121221111222212111122112112111222211111221111111111111111111111111111111", "positions_angstrom": [[1.927, 1.31, 7.836], [7.656, 9.124, 12.598], [3.949, 4.829, 6.064], [0.362, 1.265, 5.715], [1.901, 1.433, 6.203], [4.692, 8.739, 5.58], [6.55, 6.396, 12.499], [2.369, 4.428, 6.194], [0.966, 1.014, 12.944], [0.579, 6.617, 7.638], [0.35, 6.502, 12.387], [5.081, 5.854, 12.986], [9.398, 4.539, 7.415], [5.057, 4.369, 8.265], [8.849, 8.543, 6.26], [2.846, 0.21, 5.688], [0.422, 9.088, 12.202], [0.757, 1.27, 8.952], [10.086, 7.746, 5.539], [2.122, 8.178, 6.059], [9.224, 0.665, 11.898], [8.685, 5.242, 11.7], [7.41, 8.107, 5.627], [7.438, 3.297, 8.641], [5.406, 2.614, 10.066], [5.612, 6.641, 6.874], [4.658, 8.152, 9.968], [2.164, 7.665, 10.775], [5.364, 5.053, 6.834], [0.33, 3.848, 12.03], [3.638, 3.263, 12.186], [6.166, 9.104, 7.698], [8.04, 3.655, 7.164], [2.686, 3.805, 10.971], [0.446, 5.122, 9.766], [8.736, 8.214, 9.455], [9.86, 1.13, 8.147], [0.311, 0.146, 11.774], [4.174, 1.672, 11.89], [0.663, 2.662, 9.708], [2.357, 2.89, 5.641], [8.198, 9.66, 9.996], [7.376, 6.003, 11.17], [6.804, 4.389, 6.353], [1.105, 3.88, 10.618], [1.598, 4.3, 7.65], [3.581, 9.494, 12.13], [5.981, 8.136, 6.391], [6.665, 0.803, 11.578], [1.528, 5.65, 5.44], [5.318, 1.195, 10.776], [9.491, 1.085, 6.56], [6.102, 3.831, 9.355], [8.904, 10.156, 6.108], [3.611, 9.394, 7.886], [0.962, 7.053, 6.121], [5.035, 5.731, 14.574], [10.164, 7.836, 10.084], [7.7, 7.129, 10.056], [0.847, 0.227, 10.209], [6.445, 4.983, 10.373], [7.907, 10.228, 11.498], [3.646, 8.122, 11.312], [8.875, 8.168, 7.834], [4.966, 9.235, 8.777], [0.256, 5.11, 8.153], [4.051, 6.88, 12.293], [10.004, 5.134, 12.622], [3.306, 9.262, 6.287], [0.663, 7.726, 11.348], [5.093, 0.134, 9.604], [8.444, 2.309, 6.34], [2.606, 6.639, 25.498], [1.045, 0.316, 19.784], [2.602, 1.39, 25.501], [9.085, 3.508, 18.283], [6.104, 9.079, 25.557], [1.165, 5.154, 16.467], [4.351, 1.429, 23.547], [6.14, 0.668, 21.787], [9.605, 5.268, 24.027], [4.355, 2.682, 25.131], [0.856, 7.931, 25.129], [9.343, 4.375, 20.031], [7.853, 7.932, 25.128], [6.636, 8.121, 16.132], [7.77, 6.955, 21.458], [9.35, 8.19, 21.318], [7.854, 1.432, 23.546], [0.855, 2.681, 25.13], [6.207, 9.656, 19.658], [2.605, 9.08, 25.56], [9.834, 0.21, 17.897], [0.856, 4.153, 23.741], [0.85, 1.431, 23.545], [2.605, 3.831, 25.558], [9.603, 6.636, 25.499], [7.852, 6.682, 23.544], [2.872, 10.487, 17.775], [1.124, 1.13, 17.381], [6.103, 6.638, 25.499], [9.605, 3.827, 25.552], [9.2, 6.627, 17.178], [2.607, 0.018, 24.032], [7.331, 7.225, 17.74], [6.104, 1.389, 25.501], [6.104, 5.268, 24.028], [4.631, 2.816, 19.98], [9.478, 5.532, 21.854], [2.496, 9.263, 19.402], [0.938, 1.417, 21.472], [7.854, 9.405, 23.741], [6.104, 0.018, 24.031], [9.605, 9.076, 25.552], [6.105, 3.83, 25.556], [7.985, 1.654, 21.441], [4.352, 6.679, 23.542], [4.275, 10.465, 19.973], [4.455, 5.473, 19.753], [2.588, 0.193, 21.973], [6.091, 8.147, 21.226], [4.354, 4.153, 23.741], [4.354, 7.93, 25.129], [9.614, 0.284, 21.796], [0.672, 5.395, 19.611], [7.855, 2.682, 25.129], [4.188, 1.389, 21.416], [6.148, 4.338, 19.362], [4.354, 9.403, 23.742], [2.686, 5.522, 21.847], [9.6, 9.708, 19.804], [4.421, 6.694, 21.388], [9.606, 0.018, 24.029], [0.858, 9.404, 23.742], [2.605, 5.268, 24.028], [7.854, 4.154, 23.74], [2.474, 2.669, 21.4], [9.928, 2.733, 21.059], [5.936, 0.122, 17.788], [7.459, 3.381, 20.642], [7.884, 0.55, 19.788], [9.605, 1.386, 25.502], [0.854, 6.679, 23.544], [2.728, 7.945, 17.861], [8.017, 8.626, 19.086], [0.863, 6.796, 17.76], [0.002, 2.448, 16.061], [0.61, 8.325, 19.437], [4.833, 4.319, 12.406], [2.906, 2.949, 13.575], [8.035, 1.561, 17.288], [4.754, 10.067, 14.925], [9.431, 2.036, 14.17], [6.123, 5.577, 21.93], [6.848, 9.556, 14.53], [3.102, 0.516, 13.693], [7.856, 3.213, 15.548], [4.537, 8.958, 16.823], [2.659, 4.188, 19.913], [6.351, 5.482, 17.6], [5.53, 8.106, 18.608], [0.8, 6.953, 21.331], [2.112, 1.126, 15.633], [4.369, 1.737, 17.947], [7.782, 5.824, 19.729], [2.927, 7.989, 20.903], [4.166, 3.172, 16.328], [9.517, 4.544, 16.33], [6.304, 2.915, 17.955], [2.104, 2.668, 18.221], [9.737, 4.602, 14.106], [2.197, 3.426, 15.59], [8.216, 0.58, 15.189], [5.934, 4.225, 15.883]]}, "structure_after_r2SCAN": {"cell_angstrom": [10.5, 10.5, 31.0], "elements": "O O O O Si O O Si O O O Si O O Si O O Si O O O O O O O O O O Si O Si O Si O O Si O Si O O O O Si O Si O O Si O O Si Si Si O O Si O O O O O Si Si O Si Si O Si Si Si O O O O O O O O O O Hf Hf Hf Hf Hf O Hf O O Hf Hf O O O O O O O O Hf O O O Hf Hf O Hf O O Hf Hf O Hf O O Hf O O O O O O Hf O O Hf Hf Hf O O Hf Hf Hf O Hf O O O O O O O O O O Y O O O O Y O Y O Y Y O Y Y O O Y O Y O O O Y O O O Y O Y", "tags": "010000101011000010001100101101100111011101101010101010001111111000110110212121212221211122121222221122121221111222212111122112112111222211111221111111111111111111111111111111", "positions_angstrom": [[1.927, 1.31, 7.836], [7.791, 9.159, 12.464], [3.949, 4.829, 6.064], [0.362, 1.265, 5.715], [1.901, 1.433, 6.203], [4.692, 8.739, 5.58], [6.5, 6.479, 12.443], [2.369, 4.428, 6.194], [1.069, 1.05, 12.841], [0.579, 6.617, 7.638], [0.472, 6.541, 12.329], [5.048, 5.899, 12.935], [9.398, 4.539, 7.415], [5.057, 4.369, 8.265], [8.849, 8.543, 6.26], [2.846, 0.21, 5.688], [0.44, 9.117, 12.176], [0.757, 1.27, 8.952], [10.086, 7.746, 5.539], [2.122, 8.178, 6.059], [9.307, 0.739, 11.796], [8.715, 5.445, 11.647], [7.41, 8.107, 5.627], [7.438, 3.297, 8.641], [5.413, 2.638, 10.041], [5.612, 6.641, 6.874], [4.678, 8.135, 9.946], [2.159, 7.746, 10.659], [5.364, 5.053, 6.834], [0.281, 3.88, 11.996], [3.663, 3.304, 12.117], [6.166, 9.104, 7.698], [8.04, 3.655, 7.164], [2.69, 3.837, 10.917], [0.448, 5.117, 9.758], [8.714, 8.265, 9.435], [9.86, 1.13, 8.147], [0.375, 0.166, 11.714], [4.222, 1.713, 11.856], [0.659, 2.636, 9.746], [2.357, 2.89, 5.641], [8.247, 9.756, 9.896], [7.351, 6.108, 11.126], [6.804, 4.389, 6.353], [1.103, 3.882, 10.605], [1.598, 4.3, 7.65], [3.602, 9.493, 12.075], [5.981, 8.136, 6.391], [6.726, 0.852, 11.532], [1.528, 5.65, 5.44], [5.359, 1.219, 10.744], [9.491, 1.085, 6.56], [6.117, 3.858, 9.348], [8.904, 10.156, 6.108], [3.611, 9.394, 7.886], [0.962, 7.053, 6.121], [5.018, 5.789, 14.523], [10.113, 7.832, 10.09], [7.605, 7.243, 10.01], [0.903, 0.186, 10.155], [6.497, 5.007, 10.351], [7.99, 10.309, 11.402], [3.636, 8.129, 11.254], [8.875, 8.168, 7.834], [4.966, 9.235, 8.777], [0.256, 5.11, 8.153], [3.965, 6.859, 12.228], [10.031, 5.242, 12.546], [3.306, 9.262, 6.287], [0.685, 7.778, 11.288], [5.108, 0.132, 9.606], [8.444, 2.309, 6.34], [2.924, 6.85, 25.247], [1.348, 0.506, 19.518], [2.92, 1.601, 25.25], [9.327, 3.632, 18.139], [6.422, 9.29, 25.306], [1.388, 5.273, 16.292], [4.669, 1.64, 23.296], [6.457, 0.835, 21.542], [9.922, 5.479, 23.775], [4.672, 2.894, 24.88], [1.173, 8.142, 24.877], [9.654, 4.551, 19.837], [8.171, 8.143, 24.877], [6.9, 8.219, 15.941], [8.089, 7.15, 21.21], [9.689, 8.361, 21.113], [8.171, 1.643, 23.295], [1.172, 2.892, 24.878], [6.519, 9.82, 19.434], [2.922, 9.291, 25.309], [10.11, 0.27, 17.67], [1.174, 4.364, 23.489], [1.168, 1.642, 23.294], [2.922, 4.042, 25.307], [9.921, 6.847, 25.248], [8.169, 6.893, 23.293], [3.18, 10.596, 17.55], [1.374, 1.238, 17.231], [6.42, 6.85, 25.247], [9.922, 4.038, 25.301], [9.486, 6.781, 16.994], [2.924, 0.229, 23.78], [7.624, 7.352, 17.556], [6.422, 1.601, 25.25], [6.422, 5.479, 23.776], [4.943, 2.984, 19.755], [9.791, 5.72, 21.62], [2.796, 9.422, 19.183], [1.251, 1.59, 21.227], [8.172, 9.616, 23.49], [6.422, 0.23, 23.78], [9.922, 9.287, 25.301], [6.422, 4.041, 25.304], [8.306, 1.824, 21.194], [4.67, 6.891, 23.29], [4.59, 10.651, 19.726], [4.792, 5.63, 19.503], [2.895, 0.372, 21.718], [6.406, 8.326, 21.014], [4.672, 4.364, 23.49], [4.672, 8.141, 24.877], [9.933, 0.456, 21.556], [0.975, 5.558, 19.377], [8.172, 2.894, 24.878], [4.502, 1.565, 21.169], [6.471, 4.468, 19.136], [4.672, 9.614, 23.491], [3.013, 5.701, 21.594], [9.902, 9.851, 19.594], [4.751, 6.865, 21.126], [9.924, 0.229, 23.778], [1.176, 9.615, 23.491], [2.922, 5.479, 23.777], [8.171, 4.366, 23.488], [2.772, 2.84, 21.121], [10.238, 2.902, 20.839], [6.284, 0.232, 17.558], [7.764, 3.559, 20.457], [8.202, 0.722, 19.541], [9.922, 1.597, 25.25], [1.171, 6.89, 23.293], [3.033, 8.052, 17.682], [8.314, 8.753, 18.922], [1.142, 6.962, 17.51], [0.238, 2.583, 15.953], [0.926, 8.492, 19.218], [4.861, 4.353, 12.354], [2.885, 3.013, 13.472], [8.297, 1.655, 17.083], [4.951, 10.147, 14.761], [9.698, 2.175, 14.03], [6.446, 5.764, 21.69], [7.071, 9.706, 14.392], [3.221, 0.552, 13.609], [8.1, 3.274, 15.421], [4.797, 9.007, 16.619], [2.98, 4.364, 19.652], [6.708, 5.583, 17.359], [5.828, 8.242, 18.433], [1.137, 7.114, 21.084], [2.274, 1.18, 15.478], [4.682, 1.82, 17.736], [8.09, 5.994, 19.499], [3.256, 8.165, 20.678], [4.494, 3.112, 16.022], [9.726, 4.666, 16.218], [6.573, 3.041, 17.746], [2.434, 2.821, 17.954], [9.756, 4.757, 14.029], [2.457, 3.531, 15.53], [8.486, 0.694, 15.002], [6.189, 4.293, 15.682]]}, "run_times": ["melt and quench of 2 cells with the learned potential PET-MAD, 64 runs (174 atoms): 2,222 to 5,512 s each on 4 vCPUs (AMD EPYC, Intel Xeon).", "r²SCAN relaxation, 128 runs (174 atoms): 111 to 937 s each on 16 vCPUs (AMD EPYC, Intel Xeon).", "HSE06 single point, 4 runs (174 atoms): 446 to 554 s each on 16 vCPUs (AMD EPYC)."]}